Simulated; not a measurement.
{"formula": "In3Ga8Sn", "space_group": "R3m", "property": "orbital make-up of the electronic states", "method": {"name": "r²SCAN, with Löwdin's projections of the states", "program": "our DFT code", "known_error": "In our tests on 61 crystals, our DFT code and VASP agreed within 0.05 eV on a centre and 1 point on a share nine times in ten, but another choice of orbitals often changes a share by 10 to 60% of itself, and typically moves a centre by 0.1 eV, or by 0.3 for an early metal's d and 0.7 for a metal's p."}, "notes": ["Our DFT code projects the states on free atoms' orbitals, made orthogonal by Löwdin's method, and our own script averages over energy, so counts and shares are approximate.", "A shell's centre is the mean energy of the middle 80% of its filled states, over all its element's atoms, and its marks are the means around their 10% and 90% points. Its count includes its share of the bonds, so a formally empty shell has one too.", "Energies are from the Fermi level, and states are counted down to −17 eV. A shell may have gaps between its marks, so its centre is a mean and needn't be a level. Weight in a distant band can pull a mark far out, and the centre too.", "Densities of states are of both spins, and are converged to about 5%, except beside narrow peaks and in dips. Those at the Fermi level are averaged over about 0.1 eV, so beside a steep edge they take in its tail.", "The rest of the states lies in shells that aren't named, such as most elements' outer s, or in no orbital, as between the atoms.", "These states are calculated without spin–orbit coupling, which would split In 5p and Sn 5p.", "The remaining notes are on the crystal's structure and ground state.", "r²SCAN puts grey tin, the reference for Sn, about 0.1 eV per atom too far below white tin, the metal (against the real difference in Mehl et al., arXiv:2010.07168). So a metal's formation energy can be about 0.1 eV too high for each Sn atom, as our fit to measured intermetallics also finds, with a wide scatter. That changes its energy above the hull only where elemental Sn is a competing phase."], "structure": {"cell": {"a": 5.455, "c": 29.676}, "sites": [["In", "3a", 0, 0, 0], ["In", "3a", 0, 0, 0.1237], ["In", "3a", 0, 0, 0.497], ["Ga", "3a", 0, 0, 0.3133], ["Ga", "3a", 0, 0, 0.8136], ["Ga", "9b", 0.1674, 0.8326, 0.3956], ["Ga", "9b", 0.1671, 0.8329, 0.8955], ["Sn", "3a", 0, 0, 0.6186]], "relaxed_in": "r²SCAN", "starting_structure": "a calculated one from the Alexandria database"}, "values": {"filled_shells": {"In 5s": {"electrons_per_atom": 1.4, "centre_eV": -4.0, "lower_mark_eV": -8.0, "upper_mark_eV": -0.9}, "In 5p": {"electrons_per_atom": 1.5, "centre_eV": -4.06, "lower_mark_eV": -9.4, "upper_mark_eV": -0.6}, "Ga 4s": {"electrons_per_atom": 1.3, "centre_eV": -5.29, "lower_mark_eV": -9.9, "upper_mark_eV": -1.1}, "Ga 4p": {"electrons_per_atom": 1.8, "centre_eV": -4.31, "lower_mark_eV": -9.0, "upper_mark_eV": -0.7}, "Sn 5s": {"electrons_per_atom": 1.6, "centre_eV": -6.07, "lower_mark_eV": -9.7, "upper_mark_eV": -1.7}, "Sn 5p": {"electrons_per_atom": 2.0, "centre_eV": -3.24, "lower_mark_eV": -8.1, "upper_mark_eV": -0.5}}, "states_at_the_fermi_level_per_eV_per_atom": 0.45, "mean_states_per_eV_per_atom_in_ranges_from_the_fermi_level": {"−1.5 to 0 eV": 0.4, "−0.3 to 0 eV": 0.39, "0 to 0.3 eV": 0.42, "0 to 1.5 eV": 0.43}, "shares_at_the_fermi_level_percent": {"Ga 4p": 46, "Ga 4s": 18, "In 5p": 14, "In 5s": 9, "Sn 5p": 8, "Sn 5s": 2, "the rest": 3}, "states_at_the_fermi_level_per_eV_per_atom_of_its_element": {"In 5s": 0.17, "In 5p": 0.26, "Ga 4s": 0.12, "Ga 4p": 0.32, "Sn 5s": 0.097, "Sn 5p": 0.44}}, "ground_state": {"method": "r²SCAN", "program": "our DFT code", "energy_above_hull_meV_per_atom": 156, "magnetic_order": "none"}, "notes_on_the_results": {"notes": ["Within 1.5 eV of the Fermi level the density of states, per eV and atom and averaged over about 0.1 eV, is highest (0.48) at +1.30 eV. Within 1.5 eV of the Fermi level it is lowest (0.36) at the lower end of that range.", "The remaining notes are on the crystal's structure and ground state.", "Started from a learned potential's guess instead, DFT relaxes the crystal into another form, with space group R3m and 21.78 Å³ per atom, which is 10 meV per atom lower, and which the energy above the hull doesn't count."]}, "run_times": {"this_property": ["Our DFT code, r²SCAN single point with density of states (12 atoms, 8×8×8 k-mesh, 14×14×14 k-mesh for the density of states): 2.9 min on 16 vCPUs (Intel Xeon)."]}}